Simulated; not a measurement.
{"property": "capture of carriers at a defect's level", "host": "zinc-blende AlAs", "formula": "AlAs", "space_group": "F-43m", "defect": "Ti on a site of Al", "symbol": "Ti_Al", "level": "(0/-1)", "series": ["Capture at the levels of Ti_Al in zinc-blende AlAs", "Capture at the (0/-1) level of Ti_Al in zinc-blende AlAs, alone and with a neighbouring defect", "Capture at the (0/-1) level of defects on a site of Al in zinc-blende AlAs", "Capture at the (0/-1) level of Ti on a cation's site, in several hosts"], "method": "Every value is calculated by DFT, and not measured, in our plane-wave PAW DFT code. Each is under its method's name: the screened hybrid HSE06; DD-r²SCAN, which is r²SCAN with a share of 1/ε∞ = 0.121 of unscreened exact exchange; the middle-range hybrid HISS; or plain r²SCAN, whose gap is too narrow. The cell has 216 sites, on r²SCAN's lattice, with a shifted 2×2×2 k-mesh and smooth cutoffs centred on 330 eV (HSE06 and HISS) and 360 eV (DD-r²SCAN and r²SCAN). The defect's runs and the band edges take large frozen cores for As. Each charge's start came from a search of many sites, shapes and spins in r²SCAN and HSE06. HSE06 relaxed those starts. To find two states that a downhill path joins, one charge's structure is then given the other charge and relaxed. Each method relaxed both states at those spins, and followed each along the line through the minima, with closed shells kept unpolarised. Lower electronic states were searched for at both minima's structures, and not at the other points. The points take a looser SCF tolerance than the default, which moved a test's energy by under 0.2 meV. Where the carrier leaves its orbital on the defect, the difference of the two curves is extended as a straight line. Levels have Kumagai and Oba's correction (Phys. Rev. B 89, 195205), and count from that method's own band edges. The ions beyond the cell are added, as a second vibration that a point charge displaces, to the relaxation energies, Huang–Rhys factors, light, barriers and cross-sections. Cross-sections follow Alkauskas, Yan and Van de Walle (Phys. Rev. B 90, 075202), on each method's anharmonic curves. All take HSE06's electron–phonon coupling with the bands within 26 meV of the edge, uncorrected for the cell's charge, and a point charge's Sommerfeld factor at HSE06's harmonic mean mass. That analysis is by our own code. There is no spin–orbit coupling, dispersion term, vibrational entropy or narrowing of the gap by vibrations.", "lab_check": {"result": "This kind missed most of the marks that were set before it was compared with measurements. Only its levels passed. The figures are HSE06's, mostly for Si, Ge and GaN, and no gate oxide or silicon nitride was checked.", "levels": "Passed in HSE06 and DD-r²SCAN, and missed in the other two. 55 of 57 were found, and missed by 0.13 eV on average (10% of the gap), and by up to 0.67. DD-r²SCAN's missed by 0.13, HISS's by 0.18 and r²SCAN's by 0.28. Differences within a host missed by 0.14 eV, which is 90% of their mean size, though those over 0.2 eV had the right sign in 93% of pairs. The only three in oxides (Ga₂O₃ and ZnO) were all about 0.4 eV too shallow (34 to 71% of their depth). HSE06's gaps of GaN and AlN are 8% too narrow, and the other hybrids' 5 to 16% too wide. Oxides' gaps may be further off.", "relaxation_energies": "Missed. 20 were too large by 0.17 eV on average (53% of the measured mean), as an offset and not a factor, and the other hybrids' were larger still. In GaN about 0.07 eV of that comes from how the measured ones are defined. Changes within a host were good to 28%, and those over 0.1 eV had the right sign in 96% of pairs. Ten phonon energies were 37% too low, largely as they leave out the ions beyond the cell.", "light": "Missed. All 16 energies were too low, by 0.45 eV on average (17%; DD-r²SCAN's missed by 12% and HISS's by 11%) and by up to 1.3 in ZnO, though changes over 0.2 eV within a host all had the right sign. Ten widths in GaN were within 11% on average, but their order was unreliable.", "cross_sections": "Missed badly. 30 of 44 got a value. The 16 that release under three times their relaxation energy were off by a median factor of 10, and by up to 10⁵. The other 14 were off by a median factor of about 6,000, and by up to 10¹⁰ or more, nearly all too low, as were all 7 at attractive centres.", "barriers": "Missed. The cross-sections' own had a value for only 11, which missed by 0.02 eV on average, or as much as their size. Of the 16 classical barriers on the curves, 8 were under 0.1 eV, and the rest were 0.12 to 2.3 eV. So a high barrier or a small cross-section here doesn't show that the real capture is slow."}, "known_error": "A random sample, of 69 levels of 25 defects, was repeated in HSE06 in a cell about twice as large, at one k-point. In gaps over 2 eV the levels moved by 0.3% of the gap on average, the relaxation energies by 1.5% of their mean and the barriers by 5% of theirs. In narrower gaps those were 1.3%, 7% and 27%, the last mostly in a few cases. Cross-sections typically moved under twofold, but at worst by over 10⁵ (in Ge). By the later, fuller set of those repeats, about one in nine distances between the minima, and one in seven Huang–Rhys factors, moved by 10% or more. Searching 26 crossings in all coordinates changed their barriers by about 20% of their mean, and lowered 5 by over 0.1 eV. In a small cell, VASP's HSE06 repeated 172 sums of the two relaxation energies to 0.3% of their mean in the wider gaps, and to 0.5% in the narrower. In one more it ended in another electronic state, and was 55% higher. A barrier that rests on an extended curve is rough. Searching 47 defects again, with three times the random moves, found a state that was over 0.1 eV lower at 5 of their 154 stable charges (3%), all in oxides.", "definitions": "Q is the mass-weighted distance along the straight line from the higher charge's minimum (x = 0) to the lower's (x = 1). A charge's relaxation energy is its energy at the other's structure above its own minimum. Its phonon energy is from the cell's curvature along Q about that minimum, and its Huang–Rhys factor counts the phonons in its relaxation. A barrier on the curves is the least classical energy at which the two states meet, with the carrier at its band's edge. Tunnelling or a crossing off the line can make a real activation energy far lower, and a repulsive centre's field adds to it. Marcus's is (released − λ)²/4λ, for the mean relaxation energy λ, where the two are within twofold. A capture is inverted if it releases more than the final charge's relaxation energy. Light's energies are vertical ones, between the level and that band's edge. They're given where they lie in the gap and both charges keep the carrier on the defect, and don't show that it glows. A width is at half height, for a Gaussian. It takes one vibration along the line for all those in the cell, and so is narrower than they would give wherever soft and stiff ones both take part. A cross-section is for direct capture by many phonons alone, into one final structure, and is the coefficient over √(3kT/m), with the density-of-states mass. It leaves out capture through excited or hydrogen-like states, other vibrations, Auger capture and light, so a real one can be far larger. The carrier is taken to be in its band, though many oxides trap holes by themselves. A host's atom between the sites, with an empty site beside it, has sometimes just swung aside by about 1 Å, with its bonds whole. A small v is a vacancy.", "band_gap_eV": {"HSE06": 2.08, "DD-r²SCAN": 2.35, "HISS": 2.38, "r²SCAN": 1.81}, "level_above_valence_band_eV": {"HSE06": 1.68, "DD-r²SCAN": 1.76, "HISS": 1.72, "r²SCAN": 1.54}, "distance_between_the_minima_u½Å": {"HSE06": 1.21, "DD-r²SCAN": 1.23, "HISS": 1.34, "r²SCAN": 1.07}, "longest_move_of_an_atom_Å": {"HSE06": 0.05, "DD-r²SCAN": 0.05, "HISS": 0.06, "r²SCAN": 0.04}, "part_of_each_relaxation_energy_from_ions_beyond_the_cell_eV": 0.03, "states": [{"charge": 0, "net_spin_μB": 1, "structure_in_HSE06": "One Ti lies on a 4-fold site of Al, with 4 As at 2.53 Å.", "relaxation_energy_eV": {"HSE06": 0.14, "DD-r²SCAN": 0.14, "HISS": 0.17, "r²SCAN": 0.11}, "phonon_energy_meV": {"HSE06": 25, "DD-r²SCAN": 25, "HISS": 25, "r²SCAN": 25}, "Huang_Rhys_factor": {"HSE06": 4.9, "DD-r²SCAN": 5.1, "HISS": 6.1, "r²SCAN": 4.0}}, {"charge": -1, "net_spin_μB": 2, "structure_in_HSE06": "One Ti lies on a 4-fold site of Al, with 4 As at 2.57 Å.", "relaxation_energy_eV": {"HSE06": 0.13, "DD-r²SCAN": 0.14, "HISS": 0.16, "r²SCAN": 0.11}, "phonon_energy_meV": {"HSE06": 24, "DD-r²SCAN": 25, "HISS": 25, "r²SCAN": 25}, "Huang_Rhys_factor": {"HSE06": 4.8, "DD-r²SCAN": 5.0, "HISS": 6.0, "r²SCAN": 3.9}}], "electron_capture": {"reaction": "Ti_Al(0) + e⁻ → Ti_Al(-1)", "centre": "neutral", "energy_released_eV": {"HSE06": 0.4, "DD-r²SCAN": 0.59, "HISS": 0.65, "r²SCAN": 0.27}, "barrier_on_the_curves_eV": {"r²SCAN": 0.06}, "Marcus's_barrier_eV": {"HSE06": 0.14, "DD-r²SCAN": 0.37, "HISS": 0.36, "r²SCAN": 0.05}, "emitted_light_eV": {"HSE06": 0.27, "DD-r²SCAN": 0.46, "HISS": 0.49, "r²SCAN": 0.16}, "its_width_at_0_K_eV": {"HSE06": 0.15, "DD-r²SCAN": 0.15, "HISS": 0.16}, "absorbed_light_that_frees_the_carrier_eV": {"HSE06": 0.54, "DD-r²SCAN": 0.73, "HISS": 0.82, "r²SCAN": 0.38}, "doubts_on_the_cross_section": "In HSE06 the capture releases over three times its relaxation energy, where one vibration gives far too little, and other routes usually take over. The coupling along the line is very weak, as it is where symmetry forbids it, so other vibrations, or a band just past the edge, may carry the capture.", "direct_multiphonon_cross_section_at_300_K_cm²": {"HSE06": 2.9e-22, "DD-r²SCAN": 1.5e-24, "HISS": 1.5e-24, "r²SCAN": 1.6e-21}, "its_range_among_the_hybrids_in_decades": 2.3, "in_HSE06": {"coupling_eV_per_u½Å": 0.0, "coupling_taken_at": "Ti_Al(0)", "Sommerfeld_factor_at_300_K": 1.0, "coefficient_at_300_K_cm³_per_s": 5.7e-15, "cross_section_cm²": {"150 K": 9.7e-23, "450 K": 6.3e-22}, "its_activation_energy_near_300_K_eV": 0.05}}, "hole_capture": {"reaction": "Ti_Al(-1) + h⁺ → Ti_Al(0)", "centre": "attractive", "energy_released_eV": {"HSE06": 1.68, "DD-r²SCAN": 1.76, "HISS": 1.72, "r²SCAN": 1.54}, "barrier_rests_on_an_extended_curve_in": "HSE06", "barrier_on_the_curves_eV": {"HSE06": "over 2.5", "DD-r²SCAN": "over 2.5", "HISS": "over 2.5", "r²SCAN": "over 2.5"}, "Marcus's_barrier_eV": {"HSE06": "over 2.5", "DD-r²SCAN": "over 2.5", "HISS": "over 2.5", "r²SCAN": "over 2.5"}, "emitted_light_eV": {"HSE06": 1.55, "DD-r²SCAN": 1.61, "HISS": 1.56, "r²SCAN": 1.43}, "its_width_at_0_K_eV": {"HSE06": 0.15, "DD-r²SCAN": 0.15, "HISS": 0.17, "r²SCAN": 0.14}, "absorbed_light_that_frees_the_carrier_eV": {"HSE06": 1.81, "DD-r²SCAN": 1.89, "HISS": 1.89, "r²SCAN": 1.65}, "doubts_on_the_cross_section": "In HSE06 the capture releases over three times its relaxation energy, where one vibration gives far too little, and other routes usually take over. The coupling along the line is very weak, as it is where symmetry forbids it, so other vibrations, or a band just past the edge, may carry the capture. An attractive centre often captures much faster through its hydrogen-like states.", "direct_multiphonon_cross_section_at_300_K_cm²": {"HSE06": "under 1e-24", "DD-r²SCAN": "under 1e-24", "HISS": "under 1e-24", "r²SCAN": "under 1e-24"}, "in_HSE06": {"coupling_eV_per_u½Å": 0.0, "coupling_taken_at": "Ti_Al(0)", "Sommerfeld_factor_at_300_K": 8.0}}, "agreement_between_methods": {"the_level_lies": {"in the gap's upper half": "HSE06, DD-r²SCAN, HISS and r²SCAN"}, "the_lower_barrier_on_the_curves_is": {"the electron's": "HSE06, DD-r²SCAN, HISS and r²SCAN"}, "the_electron's_capture_is": {"inverted": "HSE06, DD-r²SCAN, HISS and r²SCAN"}, "the_hole's_capture_is": {"inverted": "HSE06, DD-r²SCAN, HISS and r²SCAN"}, "range_of_λ_among_the_hybrids_as_percent_of_its_mean": 22}, "atoms_in_HSE06": {"orbital_that_takes_the_carrier": "By Löwdin's projections at x = 0.5 and one k-point, which can make like atoms differ, it has 86% on Ti1 (mostly d), and 1% on the half of the atoms that is furthest from the defect.", "bonds_and_near_distances_that_change_most_Å_from_0_to_-1": ["As2–Ti1 2.526 → 2.566", "Al3–As3 2.462 → 2.422", "Al1–As2 2.462 → 2.422", "Al4–As4 2.462 → 2.422", "Al2–As1 2.462 → 2.423", "As1–Ti1 2.526 → 2.566"], "columns": "atom | place at x = 0, in Å from the defect's middle | move to x = 1, in Å | moments at x = 0 and 1, in μB | Bader charges likewise", "nearest_atoms": ["Ti1 | 0.00 0.00 0.00 | 0.00 0.00 0.00 | 0.94 1.65 | 1.51 1.28", "As1 | -1.45 -1.45 1.48 | -0.03 -0.03 0.00 | 0.01 0.04 | -1.93 -2.01", "As2 | -1.45 1.45 -1.48 | -0.03 0.03 0.00 | 0.01 0.04 | -1.93 -2.01", "As3 | 1.45 1.45 1.48 | 0.03 0.03 0.00 | 0.01 0.04 | -1.93 -2.01", "As4 | 1.45 -1.45 -1.48 | 0.03 -0.03 0.00 | 0.01 0.04 | -1.93 -2.01", "Al1 | -2.84 2.84 -0.01 | -0.01 0.01 -0.02 | 0.00 0.01 | 2.07 2.07", "Al2 | -2.84 -2.84 0.00 | -0.01 -0.01 0.02 | 0.00 0.01 | 2.07 2.07", "Al3 | 2.84 2.84 0.00 | 0.01 0.01 0.02 | 0.00 0.01 | 2.07 2.07", "Al4 | 2.84 -2.84 -0.01 | 0.01 -0.01 -0.02 | 0.00 0.01 | 2.07 2.07"]}, "curves_in_HSE06": {"columns": "x | Q in u½Å | the cell's energy in eV above its own minimum, of Ti_Al(0) | of Ti_Al(-1). Brackets mark a point that the curve leaves out, as one charge's electrons are changing their state there or before it, and a dash one that wasn't obtained.", "points": ["-5.03 | -6.10 | 2.598 | (3.311)", "-3.68 | -4.46 | 1.397 | 2.152", "-2.39 | -2.90 | 0.597 | 1.151", "-1.15 | -1.39 | 0.138 | 0.468", "0.00 | 0.00 | 0.000 | 0.103", "0.25 | 0.30 | 0.007 | 0.058", "0.50 | 0.61 | 0.027 | 0.026", "0.75 | 0.91 | 0.060 | 0.006", "1.00 | 1.21 | 0.107 | 0.000", "2.16 | 2.62 | 0.504 | 0.143", "3.37 | 4.08 | 1.240 | 0.607", "4.57 | 5.54 | 2.315 | 1.408", "5.81 | 7.04 | (3.706) | 2.610"]}, "host_crystal": {"primitive_cell_Å": ["2.8394 -2.8394 0.0000", "-2.8394 0.0000 -2.8393", "2.8394 2.8394 0.0000"], "supercell_matrix": [[-3, -6, -3], [-3, 0, 3], [-3, 0, -3]], "nearest_image_Å": 17, "means_over_directions_in_r²SCAN": {"optical_permittivity": 8.26, "static_permittivity": 10.3, "mean_longitudinal_optical_phonon_meV": 49}, "masses_of_one_band_and_valley_in_HSE06": {"electron": {"density_of_states": 0.35, "harmonic_mean": 0.31}, "hole": {"density_of_states": 0.94, "harmonic_mean": 0.25}}}, "run_times": ["HSE06 relaxation and search for lower electronic states in our DFT code, 3 runs (216 atoms): 51 to 66 s each on one H100.", "HSE06 in our DFT code: both charges' relaxations, the points of both curves, and the searches for lower electronic states (216 atoms): 566 s on one H100.", "HSE06 relaxation of the perfect supercell, and band edges in the primitive cell, in our DFT code (216 atoms): 17 s on one H100.", "HSE06 electron–phonon couplings with the band edges in our DFT code (216 atoms): 258 s on one H100.", "DD-r²SCAN in our DFT code: both charges' relaxations, the points of both curves, and the searches for lower electronic states (216 atoms): 776 s on one H100.", "DD-r²SCAN relaxation of the perfect supercell, and band edges in the primitive cell, in our DFT code (216 atoms): 24 s on one H100.", "HISS in our DFT code: both charges' relaxations, the points of both curves, and the searches for lower electronic states (216 atoms): 521 s on one H100.", "HISS relaxation of the perfect supercell, and band edges in the primitive cell, in our DFT code (216 atoms): 24 s on one H100.", "r²SCAN in our DFT code: both charges' relaxations, the points of both curves, and the searches for lower electronic states (216 atoms): 3,946 s on 32 vCPUs (AMD EPYC 9755).", "r²SCAN relaxation of the perfect supercell, and band edges in the primitive cell, in our DFT code (216 atoms): 75 s on 32 vCPUs (Intel Xeon)."]}